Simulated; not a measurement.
{"formula": "La2O3", "space_group": "P-3m1", "property": "a calculation that gave no result", "of": {"calculation": "band gap's change with temperature"}, "method": {"name": "the non-adiabatic theory of Allen, Heine and Cardona, with r²SCAN's electrons and harmonic phonons from displaced atoms in a supercell", "program": "VASP 6.6.1, and our DFT code for the ground state and the response to a field"}, "notes": ["The remaining notes are on the crystal's structure and ground state.", "The gap in r²SCAN is typically 20 to 30% too narrow, by our tests."], "structure": {"cell": {"a": 3.935, "c": 6.126}, "sites": [["La", "2d", "1/3", "2/3", 0.2461], ["O", "1a", 0, 0, 0], ["O", "2d", "1/3", "2/3", 0.6461]], "relaxed_in": "r²SCAN", "starting_structure": "a calculated one from the Materials Project"}, "ground_state": {"method": "r²SCAN", "program": "our DFT code", "energy_above_hull_meV_per_atom": 0, "magnetic_order": "none"}, "notes_on_the_results": {"notes": ["In VASP's runs for the vibrations, its electrons didn't reach self-consistency within our tolerance and number of steps."]}, "run_times": {"this_calculation": ["Our DFT code, r²SCAN single point, 8 runs (5 atoms): from 4 s (144 k-points) to 12 s (450 k-points) on 4 vCPUs, summing to 63 s.", "Our DFT code, r²SCAN DFPT permittivity and Born charges with their ground state (5 atoms, 144 k-points): 37 s on 4 vCPUs (Intel Xeon).", "The learned potential PET-MAD, relaxation, and quasi-harmonic phonons in supercells (5-atom unit cell): 62 s on 4 vCPUs (AMD EPYC).", "Our DFT code, r²SCAN single point with band energies, 7 runs (5 atoms, 144 k-points, bands at 40 k-points): 8 to 9 s each on 4 vCPUs (Intel Xeon), summing to 58 s.", "The learned potential PET-OMat, relaxation, and quasi-harmonic phonons in supercells (5-atom unit cell): 57 s on 4 vCPUs (AMD EPYC)."]}}